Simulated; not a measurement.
{"step": "a step that breaks Ga11–H247, In25–O184, In28–O212, In30–Si147 and O123–H246 and forms Ga11–H246, In30–O123, In30–O184 and Si147–H247, which the search gave in place of the O vacancy + H₂ → 2 H on its cations", "site": "a vacancy of O", "place": "0.8 Å into the amorphous InGaZnO₄ from interface 1, amorphous InGaZnO₄ under amorphous SiO₂", "stack": "amorphous SiO₂ on amorphous InGaZnO₄", "model": "The clean cell has 245 atoms and is 11.0 × 11.0 Å in the plane. It repeats 14 Å of amorphous InGaZnO₄ and 12 Å of amorphous SiO₂, with no vacuum. The periodic stack has 14 Å of amorphous InGaZnO₄ and 12 Å of amorphous SiO₂, with two abrupt interfaces and no hydrogen. Both glasses were melted and quenched together, with walls to keep their cations from mixing, on the learned potential NEP89, and then annealed on the learned potential PET-MAD, while a restraint kept the layers from polarising along the normal. This one was chosen from 8 that r²SCAN relaxed, by their energies, gaps, built-in fields and odd coordinations. r²SCAN aged it by keeping whichever of 644 local disturbances lowered it, and relaxed its atoms and its period at a fixed area. The disorder of so small a cell leaves a built-in field of about 0.6 V/nm in the amorphous SiO₂, in r²SCAN. It is one model of many possible local structures.", "method": "Plane-wave PAW DFT in our DFT code, with waves that fade out about a cutoff of 510 eV and end at 561, the one k-point (¼, ¼, ¼) and 0.01 eV of Gaussian smearing. A model of springs sketched routes for this step, with its possible partners and the sides from which they meet. PET-MAD and another learned potential followed those, and proposed 3 routes. The meta-GGA r²SCAN took a single point at each one's top, and relaxed the ends of each, with all atoms free in a fixed lattice. It ran a climbing-image nudged elastic band of five inner images on 3 of them, and the one with about the lowest top is given, with a preference for the named bonds and for low ends. The screened hybrid HSE06 then relaxed that route's ends and band again. The values in the double range-separated hybrid HISS are single points on HSE06's structures. The values in r²SCAN+rVV10 and the GGA RPBE are single points on r²SCAN's structures. The periodic images of each stage's fitted dipole are removed by this study's own model of layered dielectrics. Every functional's start, top and end were solved with a search for lower electronic states. This is one step at one site of one model, and another mechanism can be lower. The energies have no vibrations, tunnelling or temperature.", "known_errors": "Against 10 measured activation energies of H₂'s reaction with dangling bonds and of the H's loss, with zero-point terms, HSE06 was 0.35 eV off on average (16% of their size). That missed our marks, but beat predicting no change between like cases. The others' mean misses were: HISS 0.36 eV (17%), r²SCAN 0.39 eV (18%). At the Si and Ge of a channel, its barriers counted from H₂ in the gas were on average 0.33 eV too low (21%), and its energies to free an H atom 0.48 eV too high (18%). Some of the measured barriers count from H₂ dissolved in the oxide, which could move that first error by 0.1 eV (6%) either way. Those are all in Si, SiGe, SiC or SiO₂, and no other material's, passivant's or step's energy was checked. In 162 cases drawn at random, a wider search from another seed found a top over 0.1 eV lower in r²SCAN for 11, by up to 1.05 eV (65% of its barrier). In 124 cases, VASP's r²SCAN barrier on the same structures differed by 0.01 eV on average (0.9%). A site alone was relaxed once from the clean stack's structure, with no search for lower forms. ", "notes": ["The path was begun for the named step, so a more direct one between these ends can be much lower.", "In HSE06 and r²SCAN the step between the relaxed ends differs from its name, as O123–H246 also breaks and H246–H247 is parted at both ends.", "The two paths differ in whether In25–O184 and In28–O223 change, so some of the functionals' spread may come from that."], "conventions": "The reaction energy is the end's less the start's. Each is this route's own local minimum, with the reactants or the products side by side, and their lowest form can lie well under it. Atoms keep their numbers in the clean stack, but for added ones and the site's own H, which follow those, and z runs across the layers. Each near atom is given in one periodic image, so a bond may cross the cell's edge. An IAO charge is an atom's charge in our DFT code's intrinsic atomic orbitals.", "bonds_in_HSE06": {"broken": ["Ga11–H247", "In25–O184", "In28–O212", "In30–Si147", "O123–H246"], "formed": ["Ga11–H246", "In30–O123", "In30–O184", "Si147–H247"]}, "barrier_eV": {"HSE06": 1.47, "HISS": 1.58, "r²SCAN": 1.33, "r²SCAN+rVV10": 1.34, "RPBE": 1.14}, "reverse_barrier_eV": {"HSE06": 1.67, "HISS": 1.92, "r²SCAN": 1.61, "r²SCAN+rVV10": 1.6, "RPBE": 1.24}, "reaction_energy_eV": {"HSE06": -0.2, "HISS": -0.34, "r²SCAN": -0.28, "r²SCAN+rVV10": -0.26, "RPBE": -0.11}, "eV over the neutral site alone and H₂ in the gas": {"start": {"HSE06": -0.4, "HISS": -0.47, "r²SCAN": -0.42, "r²SCAN+rVV10": -0.55, "RPBE": 0.21}, "top": {"HSE06": 1.07, "HISS": 1.11, "r²SCAN": 0.9, "r²SCAN+rVV10": 0.79, "RPBE": 1.35}, "end": {"HSE06": -0.6, "HISS": -0.81, "r²SCAN": -0.7, "r²SCAN+rVV10": -0.81, "RPBE": 0.1}}, "agreement_of_the_functionals": {"spread_of_the_barrier": "0.44 eV, or 30% of HSE06's barrier", "all_give_the_reaction_energy_one_sign": true}, "paths": {"HSE06": {"distance_along_it_angstrom": [0.0, 1.14, 2.2, 3.03, 4.46, 5.6, 6.96], "uncorrected_energy_eV": [0.0, 0.24, 1.19, 1.32, 1.46, 0.03, -0.2], "lengths_angstrom": {"Ga11–H246": [3.67, 2.94, 2.29, 2.13, 1.73, 1.57, 1.59], "Ga11–H247": [1.56, 1.58, 1.79, 1.97, 2.23, 2.9, 2.75], "In25–O184": [2.25, 2.22, 2.23, 2.25, 2.28, 2.35, 2.62], "In28–O212": [2.48, 2.35, 2.46, 2.71, 2.87, 2.86, 3.05], "In30–O123": [3.38, 3.47, 3.04, 2.74, 2.29, 2.13, 2.18], "In30–Si147": [2.51, 2.52, 2.55, 2.59, 2.77, 3.33, 4.13], "In30–O184": [3.84, 3.84, 3.72, 3.63, 3.39, 2.98, 2.28], "In30–H246": [2.74, 2.73, 2.61, 2.52, 2.67, 2.86, 3.37], "O123–H246": [0.99, 0.97, 1.34, 1.83, 2.62, 2.63, 2.7], "Si147–H247": [3.28, 3.25, 3.21, 3.08, 2.11, 1.52, 1.47], "H246–H247": [2.42, 1.73, 0.93, 0.77, 0.89, 1.96, 2.14]}}, "r²SCAN": {"distance_along_it_angstrom": [0.0, 1.09, 2.32, 3.33, 4.44, 5.68, 7.07], "uncorrected_energy_eV": [0.0, 0.19, 1.08, 1.25, 1.33, -0.09, -0.28], "lengths_angstrom": {"Ga11–H246": [3.63, 2.99, 2.2, 2.0, 1.74, 1.55, 1.59], "Ga11–H247": [1.56, 1.57, 1.84, 2.02, 2.19, 2.9, 2.74], "In28–O212": [2.4, 2.32, 2.33, 2.44, 2.64, 2.62, 2.95], "In28–O223": [2.54, 2.67, 2.65, 2.51, 2.36, 2.39, 2.23], "In30–O123": [3.41, 3.53, 3.15, 2.74, 2.35, 2.15, 2.18], "In30–Si147": [2.52, 2.52, 2.56, 2.62, 2.76, 3.34, 4.09], "In30–O184": [3.83, 3.84, 3.73, 3.6, 3.41, 2.97, 2.3], "In30–H246": [2.75, 2.77, 2.65, 2.69, 2.67, 2.85, 3.38], "O123–H246": [0.99, 0.97, 1.54, 2.15, 2.58, 2.6, 2.66], "Si147–H247": [3.34, 3.28, 3.11, 2.71, 2.21, 1.52, 1.47], "H246–H247": [2.36, 1.75, 0.83, 0.77, 0.86, 2.0, 2.23]}}}, "hydrogen's_vibrations_in_r²SCAN": {"moving_atoms_with_all_others_held": ["H246", "H247"], "harmonic_modes_per_cm": {"start": [608, 751, 801, 1143, 1937, 3044], "top": [294, 599, 868, 1063, 1363, 2534], "end": [565, 827, 892, 908, 1786, 2237], "H₂ in the gas": [4437]}, "note": "The top's unstable mode needs atoms that are held here, so it isn't among these, and the top's zero-point term keeps a mode too many.", "zero_point_energy_to_add_eV": {"barrier": {"H": -0.097, "D": -0.069}, "top_over_H₂_in_the_gas": {"H": 0.14, "D": 0.1}, "reverse_barrier": {"H": -0.031, "D": -0.022}, "reaction_energy": {"H": -0.066, "D": -0.047}}}, "rates": {"about": "Estimates as (kT/h) exp(−barrier/kT), with any zero-point term above, and with no entropy or tunnelling. They are for atoms that already lie as at that end, so the supply of a reactant isn't in them. A barrier under 0.15 eV has none, nor has a path with no top between its ends, or an end that is held or that lies over a dip. The isotope ratio is from the harmonic partition functions of the modes above. An error of 0.1 eV is a factor of 18 at 125 °C, and of 6 at 400 °C.", "forward at 125 °C": {"log10_per_second": {"HSE06": -4.5, "HISS": -5.9, "r²SCAN": -2.7, "r²SCAN+rVV10": -2.8, "RPBE": -0.3}, "spread_in_decades": 5.6, "rate_over_that_with_D_for_every_moving_H": 2.0}, "forward at 400 °C": {"log10_per_second": {"HSE06": 2.9, "HISS": 2.0, "r²SCAN": 3.9, "r²SCAN+rVV10": 3.8, "RPBE": 5.3}, "spread_in_decades": 3.3, "rate_over_that_with_D_for_every_moving_H": 1.4}, "reverse at 125 °C": {"log10_per_second": {"HSE06": -7.8, "HISS": -11.0, "r²SCAN": -7.1, "r²SCAN+rVV10": -6.9, "RPBE": -2.4}, "spread_in_decades": 8.6, "rate_over_that_with_D_for_every_moving_H": 1.1}, "reverse at 400 °C": {"log10_per_second": {"HSE06": 0.9, "HISS": -1.0, "r²SCAN": 1.3, "r²SCAN+rVV10": 1.4, "RPBE": 4.1}, "spread_in_decades": 5.1, "rate_over_that_with_D_for_every_moving_H": 1.0}}, "electrons_in_HSE06": {"gap of amorphous InGaZnO₄, eV": 2.62, "start": {"iao_charges": {"H246": 0.38, "H247": -0.17, "Si147": 1.35, "Ga11": 0.82, "In30": 0.81}, "localised orbitals over the valence edge of amorphous InGaZnO₄": [{"eV": 0.05, "spin": "both", "filling": 1.0, "largest_shares": {"H247": 0.24, "O65": 0.1, "O61": 0.08, "O178": 0.08}}, {"eV": 1.37, "spin": "both", "filling": 1.0, "largest_shares": {"In30": 0.22, "Si147": 0.19, "O223": 0.13, "O135": 0.08}}]}, "top": {"iao_charges": {"H246": -0.09, "H247": 0.06, "Si147": 1.35, "Ga11": 0.95, "In30": 0.99}, "localised orbitals over the valence edge of amorphous InGaZnO₄": [{"eV": 1.6, "spin": "both", "filling": 1.0, "largest_shares": {"Si147": 0.16, "H247": 0.14, "H246": 0.12, "In30": 0.11}}]}, "end": {"iao_charges": {"H246": -0.17, "H247": -0.2, "Si147": 1.52, "Ga11": 0.84, "In30": 1.32}, "localised orbitals over the valence edge of amorphous InGaZnO₄": [{"eV": 0.37, "spin": "both", "filling": 1.0, "largest_shares": {"H246": 0.31, "O61": 0.16, "O65": 0.12, "H247": 0.06}}]}}, "ends_in_HSE06": {"start": [{"atom": "H246", "bonds_angstrom": {"O123": 0.987}}, {"atom": "H247", "bonds_angstrom": {"Ga11": 1.564}}, {"atom": "Si147", "bonds_angstrom": {"O66": 1.633, "O135": 1.638, "O223": 1.664, "In30": 2.514}, "bond_angles_degrees": [91.3, 91.7, 108.7, 110.6, 120.3, 134.4]}, {"atom": "Ga11", "bonds_angstrom": {"H247": 1.564, "O61": 1.909, "O178": 1.944, "O205": 1.971, "O65": 2.069}}, {"atom": "In30", "bonds_angstrom": {"O107": 2.034, "O127": 2.098, "O202": 2.277, "Si147": 2.514}, "bond_angles_degrees": [70.2, 106.0, 111.8, 115.2, 118.5, 126.0]}], "end": [{"atom": "H246", "bonds_angstrom": {"Ga11": 1.588}}, {"atom": "H247", "bonds_angstrom": {"Si147": 1.469}}, {"atom": "Si147", "bonds_angstrom": {"H247": 1.469, "O135": 1.61, "O66": 1.636, "O223": 1.654}, "bond_angles_degrees": [105.5, 106.7, 107.1, 110.4, 112.8, 113.7]}, {"atom": "Ga11", "bonds_angstrom": {"H246": 1.588, "O178": 1.931, "O61": 1.941, "O205": 1.961, "O65": 2.057}}, {"atom": "In30", "bonds_angstrom": {"O107": 1.979, "O127": 2.067, "O123": 2.175, "O184": 2.275, "O202": 2.32}}]}, "near_atoms_in_HSE06_angstrom": {"start": {"H247": [0.65, 0.41, -0.43], "H246": [2.57, -0.87, 0.29], "Si147": [-2.06, -0.5, 1.18], "In30": [0.13, -1.73, 1.19], "Ga11": [0.17, 0.92, -1.83], "O66": [-2.61, 0.84, 0.43], "O178": [-1.22, -0.34, -2.33], "O123": [2.94, -1.12, -0.59], "O194": [1.79, 1.95, 1.54], "O65": [-0.11, 2.81, -1.04], "O107": [1.8, -0.73, 1.76], "O135": [-2.0, -0.28, 2.8], "Zn41": [-2.43, -1.54, -1.36], "O223": [-2.84, -1.83, 0.54], "O61": [1.66, 0.39, -2.9], "Ga1": [0.88, 3.29, 0.5], "Si149": [2.13, 0.66, 2.47], "Ga14": [3.2, 0.09, -1.98], "O202": [0.81, -3.27, -0.35], "Zn49": [-0.06, -1.84, -3.14], "O127": [-0.07, -3.67, 1.98], "O205": [-0.47, 1.74, -3.5], "Zn56": [3.69, 2.02, 0.59], "In25": [2.81, -3.19, -1.0], "O105": [3.79, 0.71, 2.45], "Si157": [0.17, -4.45, 0.61], "O190": [-0.58, -2.14, 4.08], "Zn54": [0.89, 0.68, -4.72], "In28": [-3.09, -4.27, 0.99], "O184": [3.32, -3.86, 1.08], "O244": [4.24, -1.93, 2.57], "O212": [-3.5, 4.29, 0.8], "O243": [5.43, -0.43, 0.73]}, "top, those over 0.1 Å from the start": {"H247": [0.0, 0.0, 0.0], "H246": [0.59, 0.53, -0.39], "Si147": [-1.74, -0.55, 1.07], "In30": [0.75, -1.76, 0.97], "Ga11": [0.09, 1.03, -1.97], "O66": [-2.45, 0.75, 0.36], "O123": [2.49, -1.26, -0.43], "O194": [1.78, 1.77, 1.43], "O107": [1.5, -0.72, 2.52], "O135": [-1.64, -0.37, 2.67], "O223": [-2.51, -1.91, 0.53], "O61": [1.6, 0.35, -2.82], "Si149": [2.14, 0.7, 2.62], "Ga14": [3.05, -0.14, -1.78], "O202": [0.81, -3.5, -0.57], "O127": [0.15, -3.57, 1.86], "O205": [-0.51, 1.77, -3.62], "Zn56": [3.65, 1.89, 0.55], "O190": [-0.55, -2.28, 4.15], "In28": [-2.97, -4.07, 1.04], "O212": [-3.49, 4.12, 0.8], "O243": [5.43, -0.53, 0.7]}, "end, those over 0.1 Å from the start": {"H247": [-0.56, -0.2, 0.54], "H246": [1.1, 0.59, -0.57], "Si147": [-1.9, -0.34, 1.11], "In30": [1.8, -2.17, 1.24], "O66": [-2.8, 0.9, 0.52], "O123": [2.91, -1.41, -0.47], "O65": [-0.18, 2.75, -1.01], "O107": [1.34, -0.54, 2.27], "O135": [-1.74, -0.31, 2.71], "O223": [-2.48, -1.79, 0.55], "O61": [1.58, 0.08, -2.96], "Si149": [2.09, 0.81, 2.61], "Ga14": [3.05, -0.15, -1.84], "O202": [1.01, -3.45, -0.52], "O127": [0.38, -3.52, 1.9], "Zn56": [3.57, 1.96, 0.48], "In25": [2.89, -3.3, -1.39], "Si157": [0.29, -4.41, 0.59], "O190": [-0.53, -2.23, 4.14], "In28": [-2.96, -3.88, 1.02], "O244": [4.11, -1.94, 2.53], "O212": [-3.54, 4.13, 0.77]}}, "other_routes_in_r²SCAN": ["Its top lies 0.11 eV over the given one's, and in it O107–H246 also breaks, Si147–H247 also breaks and H246–H247 doesn't change as named.", "Its top lies 0.19 eV over the given one's, and in it O107–H247 also breaks, Si147–H246 also breaks and H246–H247 doesn't change as named."], "run_times": ["r²SCAN relaxation in our DFT code (245 atoms): 102 s on 16 vCPUs (AMD EPYC).", "r²SCAN single point with a search for lower states in our DFT code, 5 runs (244 to 246 atoms): 126 to 198 s each on 16 vCPUs (AMD EPYC, Intel Xeon).", "sketches of the reaction's routes from a model of springs: 4 s on 2 vCPUs (AMD EPYC).", "searches for saddles and their ends with a learned potential, and not DFT (246 atoms): 38 s on one shared H100.", "r²SCAN single point in our DFT code, 3 runs (246 atoms): 38 to 46 s each on 16 vCPUs (AMD EPYC).", "r²SCAN relaxation of a reaction's end in our DFT code, 7 runs (244 to 246 atoms): 86 to 372 s each on 16 vCPUs (AMD EPYC).", "search of the reaction's routes with the learned potential PET-MAD (246 atoms): 867 s on 16 vCPUs (AMD EPYC).", "r²SCAN elastic band in our DFT code, 3 runs (246 atoms): 1,197 to 1,730 s each on 16 vCPUs (AMD EPYC).", "HSE06 relaxation in our DFT code (245 atoms): 22 s on one H200.", "HSE06 single point with a search for lower states in our DFT code, 4 runs (244 to 246 atoms): 34 to 39 s each on one H200.", "HSE06 relaxation of a reaction's end in our DFT code (246 atoms): 19 s on one H100.", "HSE06 relaxation of a reaction's end in our DFT code, 2 runs (244 to 246 atoms): 18 to 19 s each on one H200.", "HSE06 elastic band in our DFT code (246 atoms): 138 s on one H200.", "HSE06 single point with a search for lower states in our DFT code (246 atoms): 39 s on one H100.", "HISS single point with a search for lower states in our DFT code, 2 runs (244 to 246 atoms): 60 to 75 s each on one H100.", "HISS single point with a search for lower states in our DFT code, 3 runs (245 to 246 atoms): 57 to 61 s each on one H200.", "RPBE single point with a search for lower states in our DFT code, 5 runs (244 to 246 atoms): 79 to 107 s each on 16 vCPUs (AMD EPYC).", "r²SCAN+rVV10 single point with a search for lower states in our DFT code, 5 runs (244 to 246 atoms): 105 to 164 s each on 16 vCPUs (AMD EPYC, Intel Xeon).", "r²SCAN displacements of hydrogen in our DFT code, 3 runs (246 atoms): 271 to 293 s each on 16 vCPUs (AMD EPYC)."]}